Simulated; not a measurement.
{"material": "amorphous Zr₀.₈Zn₀.₂O₁.₈ on GaN", "family": "amorphous insulators on GaN and silicon carbide", "design": {"channel": "GaN", "host": "Zr", "guest": "Zn", "share": 0.2, "nitrogen": 0}, "what": "one periodic stack of amorphous Zr₀.₈Zn₀.₂O₁.₈ and GaN(0001), with two interfaces", "formula": "Ga120Zn8Zr32H18N120O81", "method": "Quenched from the melt with the learned potential PET-MAD, and partly relaxed in r²SCAN with the channel's inner planes held. The barriers use this stack's line-up, HSE06 edges for the channel, and dielectric-dependent PBE0 edges for the vibrating glass. The channel is two mirrored halves, whose backs are capped with hydrogen and face each other across a gap.", "check_against_measurements": {"summary": "Barriers for holes were compared with 18 photoemission values from three groups, mostly of simple oxides on GaN. A change of insulator within one group's values was 0.63 eV off, against 1.03 eV for predicting no change, but among the metal oxides alone it was hardly better than predicting no change. Barriers for electrons failed the same check (1.6 eV off, no better than no change), and oxynitrides, the interface's own dipole and the other properties are unchecked.", "properties": {"barrier for holes": {"bar": "missed, with an error in a change of 0.63 eV, where 0.5 was allowed and predicting no change gives 1.03", "least_change_taken_as_resolved": "0.65 eV"}}, "failed": {"barrier for electrons": "an error in a change of 1.63 eV, against a bar of 0.50 and 1.60 for predicting no change"}}, "known_limit": "Against 12 measured cases on GaN and SiC, ten of this method's conduction edges were within about 0.8 eV, as often high as low. MgO's was about 3 eV too low, and that of an oxide of Al and Ti 1.5 eV too high. So a change in the barrier for electrons between insulators was no better than predicting none.", "caveats": ["By our own rule, a cell is partly crystallised if its cations' strongest Bragg peak is over half a perfect crystal's. Glassy ones have 0.15 to 0.4 of it, and some lie between.", "The hybrid's gaps of these glasses can miss those of real films by about 2 eV either way. Silica's is 9.9 eV against a measured 8.9 (Afanas'ev and Stesmans, 2000), and MgO's barriers on GaN are 2.3 eV for holes and 0.1 for electrons, against a measured 1.2 and 2.8 (Supardan and colleagues, 2019)."], "against_photoemission": "This very pair wasn't compared. In the check's ZrO₂ on GaN, the insulator's conduction edge over the channel's valence edge is 0.32 eV below one group's measured value, and the barrier for holes is 0.75 eV above one group's measured value. This design may miss by another amount.", "quench_ps": 13.8, "partly_crystallised": false, "strongest_bragg_peak_of_the_cations": 0.351, "barriers_ev": {"electrons": 1.013, "holes": 1.253}, "r2scan_gap_at_one_k_point_ev": 2.417, "largest_force_left_ev_angstrom": 0.239, "structure_from_learned_potential": {"lattice_angstrom": [[9.567, 5.524, 0.0], [-9.567, 5.524, 0.0], [0.0, 0.0, 45.103]], "sites_fractional": [["Ga", 0.9994, 0.4973, 0.6211], ["Ga", 0.1619, 0.8287, 0.6196], ["Ga", 0.9942, 0.9968, 0.6211], ["Ga", 0.1608, 0.3283, 0.6216], ["Ga", 0.333, 0.6694, 0.6255], ["Ga", 0.3322, 0.1662, 0.6201], ["Ga", 0.4996, 0.4959, 0.6237], ["Ga", 0.6635, 0.8307, 0.6237], ["Ga", 0.4998, 0.0011, 0.62], ["Ga", 0.6654, 0.3318, 0.6232], ["Ga", 0.8299, 0.6637, 0.6226], ["Ga", 0.8311, 0.1662, 0.623], ["N", 0.1679, 0.6646, 0.6076], ["N", 0.3302, 0.9973, 0.607], ["N", 0.1622, 0.1625, 0.6068], ["N", 0.3321, 0.5, 0.6103], ["N", 0.4995, 0.832, 0.6084], ["N", 0.5002, 0.332, 0.6075], ["N", 0.6636, 0.6643, 0.6088], ["N", 0.8282, 0.9981, 0.6085], ["N", 0.6676, 0.1681, 0.6076], ["N", 0.8309, 0.4984, 0.6081], ["N", 0.9948, 0.83, 0.6073], ["N", 0.9963, 0.33, 0.6074], ["Ga", 0.1677, 0.6661, 0.5646], ["Ga", 0.3331, 0.9998, 0.564], ["Ga", 0.1659, 0.1661, 0.5641], ["Ga", 0.3336, 0.5007, 0.5659], ["Ga", 0.4999, 0.8323, 0.5651], ["Ga", 0.5007, 0.3337, 0.5646], ["Ga", 0.6662, 0.6663, 0.5652], ["Ga", 0.8321, 0.9997, 0.565], ["Ga", 0.6675, 0.1676, 0.5646], ["Ga", 0.8327, 0.4998, 0.5649], ["Ga", 0.9989, 0.8327, 0.5642], ["Ga", 0.9993, 0.3326, 0.5645], ["N", 0.0, 0.5, 0.5503], ["N", 0.1667, 0.8333, 0.5503], ["N", 0.0, 0.0, 0.5503], ["N", 0.1667, 0.3333, 0.5503], ["N", 0.3333, 0.6667, 0.5503], ["N", 0.3333, 0.1667, 0.5503], ["N", 0.5, 0.5, 0.5503], ["N", 0.6667, 0.8333, 0.5503], ["N", 0.5, 0.0, 0.5503], ["N", 0.6667, 0.3333, 0.5503], ["N", 0.8333, 0.6667, 0.5503], ["N", 0.8333, 0.1667, 0.5503], ["Ga", 0.0, 0.5, 0.5069], ["Ga", 0.1667, 0.8333, 0.5069], ["Ga", 0.0, 0.0, 0.5069], ["Ga", 0.1667, 0.3333, 0.5069], ["Ga", 0.3333, 0.6667, 0.5069], ["Ga", 0.3333, 0.1667, 0.5069], ["Ga", 0.5, 0.5, 0.5069], ["Ga", 0.6667, 0.8333, 0.5069], ["Ga", 0.5, 0.0, 0.5069], ["Ga", 0.6667, 0.3333, 0.5069], ["Ga", 0.8333, 0.6667, 0.5069], ["Ga", 0.8333, 0.1667, 0.5069], ["N", 0.1667, 0.6667, 0.4927], ["N", 0.3333, 1.0, 0.4927], ["N", 0.1667, 0.1667, 0.4927], ["N", 0.3333, 0.5, 0.4927], ["N", 0.5, 0.8333, 0.4927], ["N", 0.5, 0.3333, 0.4927], ["N", 0.6667, 0.6667, 0.4927], ["N", 0.8333, 1.0, 0.4927], ["N", 0.6667, 0.1667, 0.4927], ["N", 0.8333, 0.5, 0.4927], ["N", 0.0, 0.8333, 0.4927], ["N", 1.0, 0.3333, 0.4927], ["Ga", 0.1667, 0.6667, 0.4493], ["Ga", 0.3333, 1.0, 0.4493], ["Ga", 0.1667, 0.1667, 0.4493], ["Ga", 0.3333, 0.5, 0.4493], ["Ga", 0.5, 0.8333, 0.4493], ["Ga", 0.5, 0.3333, 0.4493], ["Ga", 0.6667, 0.6667, 0.4493], ["Ga", 0.8333, 1.0, 0.4493], ["Ga", 0.6667, 0.1667, 0.4493], ["Ga", 0.8333, 0.5, 0.4493], ["Ga", 0.0, 0.8333, 0.4493], ["Ga", 1.0, 0.3333, 0.4493], ["N", 0.0, 0.5, 0.4351], ["N", 0.1667, 0.8333, 0.4351], ["N", 0.0, 0.0, 0.4351], ["N", 0.1667, 0.3333, 0.4351], ["N", 0.3333, 0.6667, 0.4351], ["N", 0.3333, 0.1667, 0.4351], ["N", 0.5, 0.5, 0.4351], ["N", 0.6667, 0.8333, 0.4351], ["N", 0.5, 0.0, 0.4351], ["N", 0.6667, 0.3333, 0.4351], ["N", 0.8333, 0.6667, 0.4351], ["N", 0.8333, 0.1667, 0.4351], ["Ga", 0.0, 0.5, 0.3917], ["Ga", 0.1667, 0.8333, 0.3917], ["Ga", 0.0, 0.0, 0.3917], ["Ga", 0.1667, 0.3333, 0.3917], ["Ga", 0.3333, 0.6667, 0.3917], ["Ga", 0.3333, 0.1667, 0.3917], ["Ga", 0.5, 0.5, 0.3917], ["Ga", 0.6667, 0.8333, 0.3917], ["Ga", 0.5, 0.0, 0.3917], ["Ga", 0.6667, 0.3333, 0.3917], ["Ga", 0.8333, 0.6667, 0.3917], ["Ga", 0.8333, 0.1667, 0.3917], ["N", 0.1667, 0.6667, 0.3776], ["N", 0.3333, 1.0, 0.3776], ["N", 0.1667, 0.1667, 0.3776], ["N", 0.3333, 0.5, 0.3776], ["N", 0.5, 0.8333, 0.3776], ["N", 0.5, 0.3333, 0.3776], ["N", 0.6667, 0.6667, 0.3776], ["N", 0.8333, 1.0, 0.3776], ["N", 0.6667, 0.1667, 0.3776], ["N", 0.8333, 0.5, 0.3776], ["N", 0.0, 0.8333, 0.3776], ["N", 1.0, 0.3333, 0.3776], ["H", 0.3333, 1.0, 0.3549], ["H", 0.1667, 0.1667, 0.3549], ["H", 0.3333, 0.5, 0.3549], ["H", 0.5, 0.8333, 0.3549], ["H", 0.6667, 0.6667, 0.3549], ["H", 0.6667, 0.1667, 0.3549], ["H", 0.8333, 0.5, 0.3549], ["H", 0.0, 0.8333, 0.3549], ["H", 1.0, 0.3333, 0.3549], ["Ga", 0.0049, 0.5046, 0.9981], ["Ga", 0.1749, 0.836, 0.9985], ["Ga", 0.0055, 0.0025, 0.0008], ["Ga", 0.1674, 0.3364, 0.9979], ["Ga", 0.3371, 0.665, 0.0007], ["Ga", 0.3341, 0.1711, 0.0006], ["Ga", 0.5055, 0.5036, 0.0022], ["Ga", 0.6698, 0.8355, 0.9994], ["Ga", 0.5016, 0.0009, 0.0002], ["Ga", 0.6683, 0.3373, 0.0015], ["Ga", 0.8411, 0.6721, 0.9983], ["Ga", 0.8378, 0.1701, 0.0032], ["N", 0.1713, 0.6686, 0.0136], ["N", 0.3362, 0.0039, 0.0135], ["N", 0.1683, 0.1717, 0.0141], ["N", 0.335, 0.4975, 0.0147], ["N", 0.5037, 0.8358, 0.0141], ["N", 0.5021, 0.3354, 0.0154], ["N", 0.6748, 0.6723, 0.014], ["N", 0.8351, 0.0004, 0.0145], ["N", 0.6677, 0.1686, 0.0144], ["N", 0.8376, 0.5035, 0.0133], ["N", 0.0085, 0.8365, 0.0137], ["N", 0.0028, 0.3391, 0.0143], ["Ga", 0.167, 0.6669, 0.057], ["Ga", 0.3332, 0.0001, 0.0572], ["Ga", 0.1668, 0.168, 0.0573], ["Ga", 0.3329, 0.4989, 0.0576], ["Ga", 0.5008, 0.8336, 0.0574], ["Ga", 0.5001, 0.3334, 0.0581], ["Ga", 0.6686, 0.668, 0.0574], ["Ga", 0.8333, 0.9993, 0.0577], ["Ga", 0.6663, 0.1667, 0.0578], ["Ga", 0.8347, 0.501, 0.057], ["Ga", 0.0014, 0.8336, 0.057], ["Ga", 0.0014, 0.3352, 0.0574], ["N", 0.0, 0.5, 0.0718], ["N", 0.1667, 0.8333, 0.0718], ["N", 0.0, 0.0, 0.0718], ["N", 0.1667, 0.3333, 0.0718], ["N", 0.3333, 0.6667, 0.0718], ["N", 0.3333, 0.1667, 0.0718], ["N", 0.5, 0.5, 0.0718], ["N", 0.6667, 0.8333, 0.0718], ["N", 0.5, 0.0, 0.0718], ["N", 0.6667, 0.3333, 0.0718], ["N", 0.8333, 0.6667, 0.0718], ["N", 0.8333, 0.1667, 0.0718], ["Ga", 0.0, 0.5, 0.1152], ["Ga", 0.1667, 0.8333, 0.1152], ["Ga", 0.0, 0.0, 0.1152], ["Ga", 0.1667, 0.3333, 0.1152], ["Ga", 0.3333, 0.6667, 0.1152], ["Ga", 0.3333, 0.1667, 0.1152], ["Ga", 0.5, 0.5, 0.1152], ["Ga", 0.6667, 0.8333, 0.1152], ["Ga", 0.5, 0.0, 0.1152], ["Ga", 0.6667, 0.3333, 0.1152], ["Ga", 0.8333, 0.6667, 0.1152], ["Ga", 0.8333, 0.1667, 0.1152], ["N", 0.1667, 0.6667, 0.1294], ["N", 0.3333, 1.0, 0.1294], ["N", 0.1667, 0.1667, 0.1294], ["N", 0.3333, 0.5, 0.1294], ["N", 0.5, 0.8333, 0.1294], ["N", 0.5, 0.3333, 0.1294], ["N", 0.6667, 0.6667, 0.1294], ["N", 0.8333, 1.0, 0.1294], ["N", 0.6667, 0.1667, 0.1294], ["N", 0.8333, 0.5, 0.1294], ["N", 0.0, 0.8333, 0.1294], ["N", 1.0, 0.3333, 0.1294], ["Ga", 0.1667, 0.6667, 0.1727], ["Ga", 0.3333, 1.0, 0.1727], ["Ga", 0.1667, 0.1667, 0.1727], ["Ga", 0.3333, 0.5, 0.1727], ["Ga", 0.5, 0.8333, 0.1727], ["Ga", 0.5, 0.3333, 0.1727], ["Ga", 0.6667, 0.6667, 0.1727], ["Ga", 0.8333, 1.0, 0.1727], ["Ga", 0.6667, 0.1667, 0.1727], ["Ga", 0.8333, 0.5, 0.1727], ["Ga", 0.0, 0.8333, 0.1727], ["Ga", 1.0, 0.3333, 0.1727], ["N", 0.0, 0.5, 0.1869], ["N", 0.1667, 0.8333, 0.1869], ["N", 0.0, 0.0, 0.1869], ["N", 0.1667, 0.3333, 0.1869], ["N", 0.3333, 0.6667, 0.1869], ["N", 0.3333, 0.1667, 0.1869], ["N", 0.5, 0.5, 0.1869], ["N", 0.6667, 0.8333, 0.1869], ["N", 0.5, 0.0, 0.1869], ["N", 0.6667, 0.3333, 0.1869], ["N", 0.8333, 0.6667, 0.1869], ["N", 0.8333, 0.1667, 0.1869], ["Ga", 0.0, 0.5, 0.2303], ["Ga", 0.1667, 0.8333, 0.2303], ["Ga", 0.0, 0.0, 0.2303], ["Ga", 0.1667, 0.3333, 0.2303], ["Ga", 0.3333, 0.6667, 0.2303], ["Ga", 0.3333, 0.1667, 0.2303], ["Ga", 0.5, 0.5, 0.2303], ["Ga", 0.6667, 0.8333, 0.2303], ["Ga", 0.5, 0.0, 0.2303], ["Ga", 0.6667, 0.3333, 0.2303], ["Ga", 0.8333, 0.6667, 0.2303], ["Ga", 0.8333, 0.1667, 0.2303], ["N", 0.1667, 0.6667, 0.2445], ["N", 0.3333, 1.0, 0.2445], ["N", 0.1667, 0.1667, 0.2445], ["N", 0.3333, 0.5, 0.2445], ["N", 0.5, 0.8333, 0.2445], ["N", 0.5, 0.3333, 0.2445], ["N", 0.6667, 0.6667, 0.2445], ["N", 0.8333, 1.0, 0.2445], ["N", 0.6667, 0.1667, 0.2445], ["N", 0.8333, 0.5, 0.2445], ["N", 0.0, 0.8333, 0.2445], ["N", 1.0, 0.3333, 0.2445], ["H", 0.3333, 1.0, 0.2671], ["H", 0.1667, 0.1667, 0.2671], ["H", 0.3333, 0.5, 0.2671], ["H", 0.5, 0.8333, 0.2671], ["H", 0.6667, 0.6667, 0.2671], ["H", 0.6667, 0.1667, 0.2671], ["H", 0.8333, 0.5, 0.2671], ["H", 0.0, 0.8333, 0.2671], ["H", 1.0, 0.3333, 0.2671], ["O", 0.8814, 0.949, 0.8968], ["Zr", 0.0498, 0.3901, 0.9261], ["O", 0.5037, 0.7857, 0.804], ["O", 0.3136, 0.1638, 0.6606], ["O", 0.1375, 0.2959, 0.6615], ["O", 0.0634, 0.7556, 0.7841], ["O", 0.8375, 0.2027, 0.7952], ["O", 0.677, 0.8324, 0.9566], ["O", 0.9989, 0.203, 0.8452], ["O", 0.1547, 0.1732, 0.8012], ["O", 0.6623, 0.3229, 0.6644], ["O", 0.6249, 0.6912, 0.8953], ["Zr", 0.855, 0.0117, 0.9368], ["Zr", 0.6841, 0.1797, 0.9367], ["Zr", 0.2593, 0.6471, 0.8761], ["O", 0.3399, 0.2003, 0.9601], ["O", 0.1205, 0.0036, 0.7582], ["O", 0.8708, 0.6489, 0.8942], ["Zn", 0.4674, 0.125, 0.7491], ["Zr", 0.1534, 0.8483, 0.7432], ["O", 0.9998, 0.8236, 0.7096], ["Zr", 0.1933, 0.5371, 0.7421], ["O", 0.8202, 0.498, 0.7128], ["Zr", 0.4728, 0.8522, 0.7612], ["O", 0.5056, 0.0055, 0.9586], ["O", 0.2025, 0.8309, 0.9568], ["Zr", 0.3457, 0.2066, 0.8161], ["Zr", 0.5344, 0.1741, 0.8678], ["Zn", 0.3129, 0.3408, 0.6815], ["O", 0.1255, 0.6645, 0.7229], ["Zr", 0.9874, 0.2042, 0.6949], ["O", 0.1509, 0.1577, 0.7089], ["Zr", 0.8256, 0.0938, 0.8709], ["O", 0.8802, 0.5225, 0.8311], ["O", 0.4082, 0.626, 0.8534], ["O", 0.3311, 0.1447, 0.8618], ["O", 0.3432, 0.9292, 0.7618], ["O", 0.3779, 0.7551, 0.9104], ["O", 0.7388, 0.2224, 0.861], ["Zr", 0.8042, 0.0716, 0.755], ["O", 0.237, 0.994, 0.8151], ["O", 0.9759, 0.975, 0.6626], ["O", 0.2695, 0.6678, 0.7826], ["O", 0.4258, 0.4444, 0.9109], ["Zn", 0.5095, 0.7768, 0.6918], ["O", 0.0526, 0.5644, 0.8966], ["O", 0.8289, 0.6605, 0.6645], ["O", 0.5036, 0.0177, 0.6605], ["O", 0.0185, 0.4585, 0.7719], ["O", 0.6699, 0.8625, 0.7608], ["Zr", 0.0779, 0.6083, 0.8066], ["Zn", 0.5144, 0.5674, 0.7434], ["O", 0.9595, 0.1977, 0.9074], ["Zr", 0.7011, 0.815, 0.8037], ["O", 0.8577, 0.0016, 0.7147], ["O", 0.41, 0.6707, 0.7333], ["Zr", 0.0212, 0.6897, 0.9322], ["Zr", 0.2094, 0.9247, 0.8587], ["O", 0.1865, 0.7308, 0.8439], ["O", 0.1475, 0.8262, 0.6609], ["O", 0.8844, 0.9912, 0.7931], ["Zr", 0.8388, 0.4646, 0.8774], ["Zr", 0.2268, 0.2308, 0.7508], ["O", 0.2559, 0.4201, 0.7735], ["Zr", 0.9817, 0.6317, 0.6872], ["O", 0.5392, 0.5151, 0.9613], ["Zr", 0.1607, 0.0094, 0.683], ["O", 0.0213, 0.5272, 0.9565], ["Zr", 0.3656, 0.573, 0.8078], ["Zn", 0.3345, 0.8685, 0.6793], ["O", 0.3908, 0.2246, 0.772], ["Zr", 0.6483, 0.1443, 0.6906], ["Zr", 0.0382, 0.2786, 0.7996], ["O", 0.0046, 0.5077, 0.6612], ["O", 0.6666, 0.8162, 0.6652], ["Zr", 0.6163, 0.4332, 0.6967], ["O", 0.7499, 0.9064, 0.8463], ["O", 0.7322, 0.4067, 0.7753], ["O", 0.6476, 0.3256, 0.9601], ["O", 0.8253, 0.1679, 0.6647], ["O", 0.5533, 0.9499, 0.7148], ["O", 0.4094, 0.962, 0.8734], ["O", 0.8292, 0.3514, 0.9138], ["Zr", 0.8124, 0.8174, 0.6936], ["O", 0.6198, 0.3921, 0.8814], ["O", 0.3466, 0.7068, 0.666], ["Zr", 0.4888, 0.3314, 0.9365], ["O", 0.1234, 0.3914, 0.7132], ["O", 0.0211, 0.2022, 0.7562], ["O", 0.373, 0.6525, 0.9619], ["O", 0.1423, 0.3528, 0.9584], ["O", 0.884, 0.6886, 0.9585], ["O", 0.4097, 0.3823, 0.7223], ["Zr", 0.511, 0.6551, 0.9361], ["Zr", 0.7196, 0.5329, 0.8037], ["O", 0.8296, 0.1643, 0.9615], ["O", 0.669, 0.64, 0.715], ["O", 0.1521, 0.4729, 0.8253], ["O", 0.6775, 0.6185, 0.8426], ["O", 0.8246, 0.2237, 0.7223], ["O", 0.2864, 0.9713, 0.7094], ["O", 0.5697, 0.2418, 0.7165], ["O", 0.17, 0.8587, 0.9027], ["O", 0.497, 0.1556, 0.9143], ["O", 0.9947, 0.0082, 0.9606], ["Zn", 0.176, 0.3352, 0.8598], ["O", 0.8318, 0.7342, 0.7941], ["Zr", 0.8186, 0.7833, 0.8718], ["Zr", 0.5066, 0.5128, 0.8708], ["Zr", 0.0335, 0.9334, 0.799], ["O", 0.5513, 0.5747, 0.7886], ["O", 0.2017, 0.4529, 0.8924], ["O", 0.3567, 0.3868, 0.8369], ["Zr", 0.365, 0.9241, 0.9234], ["Zn", 0.8479, 0.3934, 0.744], ["O", 0.0038, 0.8717, 0.8462], ["Zn", 0.6781, 0.2275, 0.7975], ["O", 0.687, 0.0385, 0.9086], ["O", 0.5003, 0.4677, 0.6644], ["O", 0.5572, 0.2636, 0.824], ["O", 0.6101, 0.0718, 0.7682]]}, "structure_after_r2scan": {"lattice_angstrom": [[9.567, 5.524, 0.0], [-9.567, 5.524, 0.0], [0.0, 0.0, 45.103]], "sites_fractional": [["Ga", 0.9987, 0.4981, 0.6213], ["Ga", 0.1607, 0.8288, 0.6197], ["Ga", 0.9934, 0.9969, 0.621], ["Ga", 0.1603, 0.3284, 0.6216], ["Ga", 0.3325, 0.6697, 0.6253], ["Ga", 0.3314, 0.1662, 0.62], ["Ga", 0.4988, 0.4958, 0.624], ["Ga", 0.6627, 0.8305, 0.6237], ["Ga", 0.4992, 0.0011, 0.6202], ["Ga", 0.6644, 0.3319, 0.6233], ["Ga", 0.8293, 0.6639, 0.6228], ["Ga", 0.8303, 0.1665, 0.623], ["N", 0.1672, 0.6649, 0.6077], ["N", 0.3297, 0.9973, 0.6071], ["N", 0.1614, 0.1627, 0.6068], ["N", 0.3317, 0.5001, 0.6104], ["N", 0.4992, 0.8322, 0.6084], ["N", 0.4995, 0.3323, 0.6076], ["N", 0.6629, 0.6642, 0.609], ["N", 0.8274, 0.9984, 0.6086], ["N", 0.6669, 0.1684, 0.6078], ["N", 0.8301, 0.4986, 0.6082], ["N", 0.9937, 0.8301, 0.6073], ["N", 0.9957, 0.3305, 0.6077], ["Ga", 0.1676, 0.6662, 0.5646], ["Ga", 0.333, 0.9998, 0.5641], ["Ga", 0.1658, 0.1661, 0.5641], ["Ga", 0.3336, 0.5007, 0.5659], ["Ga", 0.4999, 0.8325, 0.565], ["Ga", 0.5008, 0.3339, 0.5646], ["Ga", 0.6662, 0.6663, 0.5653], ["Ga", 0.832, 0.9998, 0.565], ["Ga", 0.6674, 0.1677, 0.5646], ["Ga", 0.8326, 0.4998, 0.5649], ["Ga", 0.9987, 0.8327, 0.5643], ["Ga", 0.9992, 0.3327, 0.5646], ["N", 0.0, 0.5, 0.5503], ["N", 0.1667, 0.8333, 0.5503], ["N", 0.0, 0.0, 0.5503], ["N", 0.1667, 0.3333, 0.5503], ["N", 0.3333, 0.6667, 0.5503], ["N", 0.3333, 0.1667, 0.5503], ["N", 0.5, 0.5, 0.5503], ["N", 0.6667, 0.8333, 0.5503], ["N", 0.5, 0.0, 0.5503], ["N", 0.6667, 0.3333, 0.5503], ["N", 0.8333, 0.6667, 0.5503], ["N", 0.8333, 0.1667, 0.5503], ["Ga", 0.0, 0.5, 0.5069], ["Ga", 0.1667, 0.8333, 0.5069], ["Ga", 0.0, 0.0, 0.5069], ["Ga", 0.1667, 0.3333, 0.5069], ["Ga", 0.3333, 0.6667, 0.5069], ["Ga", 0.3333, 0.1667, 0.5069], ["Ga", 0.5, 0.5, 0.5069], ["Ga", 0.6667, 0.8333, 0.5069], ["Ga", 0.5, 0.0, 0.5069], ["Ga", 0.6667, 0.3333, 0.5069], ["Ga", 0.8333, 0.6667, 0.5069], ["Ga", 0.8333, 0.1667, 0.5069], ["N", 0.1667, 0.6667, 0.4927], ["N", 0.3333, 1.0, 0.4927], ["N", 0.1667, 0.1667, 0.4927], ["N", 0.3333, 0.5, 0.4927], ["N", 0.5, 0.8333, 0.4927], ["N", 0.5, 0.3333, 0.4927], ["N", 0.6667, 0.6667, 0.4927], ["N", 0.8333, 1.0, 0.4927], ["N", 0.6667, 0.1667, 0.4927], ["N", 0.8333, 0.5, 0.4927], ["N", 0.0, 0.8333, 0.4927], ["N", 1.0, 0.3333, 0.4927], ["Ga", 0.1667, 0.6667, 0.4493], ["Ga", 0.3333, 1.0, 0.4493], ["Ga", 0.1667, 0.1667, 0.4493], ["Ga", 0.3333, 0.5, 0.4493], ["Ga", 0.5, 0.8333, 0.4493], ["Ga", 0.5, 0.3333, 0.4493], ["Ga", 0.6667, 0.6667, 0.4493], ["Ga", 0.8333, 1.0, 0.4493], ["Ga", 0.6667, 0.1667, 0.4493], ["Ga", 0.8333, 0.5, 0.4493], ["Ga", 0.0, 0.8333, 0.4493], ["Ga", 1.0, 0.3333, 0.4493], ["N", 0.0, 0.5, 0.4351], ["N", 0.1667, 0.8333, 0.4351], ["N", 0.0, 0.0, 0.4351], ["N", 0.1667, 0.3333, 0.4351], ["N", 0.3333, 0.6667, 0.4351], ["N", 0.3333, 0.1667, 0.4351], ["N", 0.5, 0.5, 0.4351], ["N", 0.6667, 0.8333, 0.4351], ["N", 0.5, 0.0, 0.4351], ["N", 0.6667, 0.3333, 0.4351], ["N", 0.8333, 0.6667, 0.4351], ["N", 0.8333, 0.1667, 0.4351], ["Ga", 0.0, 0.5, 0.3917], ["Ga", 0.1667, 0.8333, 0.3917], ["Ga", 0.0, 0.0, 0.3917], ["Ga", 0.1667, 0.3333, 0.3917], ["Ga", 0.3333, 0.6667, 0.3917], ["Ga", 0.3333, 0.1667, 0.3917], ["Ga", 0.5, 0.5, 0.3917], ["Ga", 0.6667, 0.8333, 0.3917], ["Ga", 0.5, 0.0, 0.3917], ["Ga", 0.6667, 0.3333, 0.3917], ["Ga", 0.8333, 0.6667, 0.3917], ["Ga", 0.8333, 0.1667, 0.3917], ["N", 0.1667, 0.6667, 0.3776], ["N", 0.3333, 1.0, 0.3776], ["N", 0.1667, 0.1667, 0.3776], ["N", 0.3333, 0.5, 0.3776], ["N", 0.5, 0.8333, 0.3776], ["N", 0.5, 0.3333, 0.3776], ["N", 0.6667, 0.6667, 0.3776], ["N", 0.8333, 1.0, 0.3776], ["N", 0.6667, 0.1667, 0.3776], ["N", 0.8333, 0.5, 0.3776], ["N", 0.0, 0.8333, 0.3776], ["N", 1.0, 0.3333, 0.3776], ["H", 0.3333, 1.0, 0.3549], ["H", 0.1667, 0.1667, 0.3549], ["H", 0.3333, 0.5, 0.3549], ["H", 0.5, 0.8333, 0.3549], ["H", 0.6667, 0.6667, 0.3549], ["H", 0.6667, 0.1667, 0.3549], ["H", 0.8333, 0.5, 0.3549], ["H", 0.0, 0.8333, 0.3549], ["H", 1.0, 0.3333, 0.3549], ["Ga", 0.0031, 0.502, 0.9987], ["Ga", 0.1741, 0.8353, 0.9985], ["Ga", 0.004, 0.0021, 0.0001], ["Ga", 0.1681, 0.3351, 0.9983], ["Ga", 0.3367, 0.6648, 0.0012], ["Ga", 0.3345, 0.1706, 0.9995], ["Ga", 0.5058, 0.5027, 0.0017], ["Ga", 0.669, 0.8342, 0.9998], ["Ga", 0.5031, 0.0019, 0.9993], ["Ga", 0.6692, 0.3363, 0.9994], ["Ga", 0.8402, 0.6711, 0.999], ["Ga", 0.8338, 0.1674, 0.0031], ["N", 0.1696, 0.6672, 0.0137], ["N", 0.3368, 0.0035, 0.0131], ["N", 0.1685, 0.17, 0.0138], ["N", 0.3357, 0.4969, 0.0148], ["N", 0.5036, 0.8362, 0.0141], ["N", 0.5038, 0.3347, 0.0144], ["N", 0.6738, 0.6712, 0.0142], ["N", 0.8344, 0.9994, 0.0147], ["N", 0.6664, 0.1693, 0.0145], ["N", 0.8362, 0.5014, 0.0133], ["N", 0.0082, 0.8371, 0.0137], ["N", 0.0018, 0.3362, 0.014], ["Ga", 0.1666, 0.6667, 0.0572], ["Ga", 0.3335, 0.0003, 0.0569], ["Ga", 0.167, 0.1676, 0.0571], ["Ga", 0.3331, 0.4988, 0.0576], ["Ga", 0.5009, 0.8341, 0.0574], ["Ga", 0.5005, 0.3332, 0.0575], ["Ga", 0.6682, 0.6677, 0.0575], ["Ga", 0.8333, 0.9993, 0.0578], ["Ga", 0.6658, 0.1671, 0.0576], ["Ga", 0.8337, 0.5, 0.0569], ["Ga", 0.0015, 0.8339, 0.057], ["Ga", 0.0012, 0.3347, 0.0574], ["N", 0.0, 0.5, 0.0718], ["N", 0.1667, 0.8333, 0.0718], ["N", 0.0, 0.0, 0.0718], ["N", 0.1667, 0.3333, 0.0718], ["N", 0.3333, 0.6667, 0.0718], ["N", 0.3333, 0.1667, 0.0718], ["N", 0.5, 0.5, 0.0718], ["N", 0.6667, 0.8333, 0.0718], ["N", 0.5, 0.0, 0.0718], ["N", 0.6667, 0.3333, 0.0718], ["N", 0.8333, 0.6667, 0.0718], ["N", 0.8333, 0.1667, 0.0718], ["Ga", 0.0, 0.5, 0.1152], ["Ga", 0.1667, 0.8333, 0.1152], ["Ga", 0.0, 0.0, 0.1152], ["Ga", 0.1667, 0.3333, 0.1152], ["Ga", 0.3333, 0.6667, 0.1152], ["Ga", 0.3333, 0.1667, 0.1152], ["Ga", 0.5, 0.5, 0.1152], ["Ga", 0.6667, 0.8333, 0.1152], ["Ga", 0.5, 0.0, 0.1152], ["Ga", 0.6667, 0.3333, 0.1152], ["Ga", 0.8333, 0.6667, 0.1152], ["Ga", 0.8333, 0.1667, 0.1152], ["N", 0.1667, 0.6667, 0.1294], ["N", 0.3333, 1.0, 0.1294], ["N", 0.1667, 0.1667, 0.1294], ["N", 0.3333, 0.5, 0.1294], ["N", 0.5, 0.8333, 0.1294], ["N", 0.5, 0.3333, 0.1294], ["N", 0.6667, 0.6667, 0.1294], ["N", 0.8333, 1.0, 0.1294], ["N", 0.6667, 0.1667, 0.1294], ["N", 0.8333, 0.5, 0.1294], ["N", 0.0, 0.8333, 0.1294], ["N", 1.0, 0.3333, 0.1294], ["Ga", 0.1667, 0.6667, 0.1727], ["Ga", 0.3333, 1.0, 0.1727], ["Ga", 0.1667, 0.1667, 0.1727], ["Ga", 0.3333, 0.5, 0.1727], ["Ga", 0.5, 0.8333, 0.1727], ["Ga", 0.5, 0.3333, 0.1727], ["Ga", 0.6667, 0.6667, 0.1727], ["Ga", 0.8333, 1.0, 0.1727], ["Ga", 0.6667, 0.1667, 0.1727], ["Ga", 0.8333, 0.5, 0.1727], ["Ga", 0.0, 0.8333, 0.1727], ["Ga", 1.0, 0.3333, 0.1727], ["N", 0.0, 0.5, 0.1869], ["N", 0.1667, 0.8333, 0.1869], ["N", 0.0, 0.0, 0.1869], ["N", 0.1667, 0.3333, 0.1869], ["N", 0.3333, 0.6667, 0.1869], ["N", 0.3333, 0.1667, 0.1869], ["N", 0.5, 0.5, 0.1869], ["N", 0.6667, 0.8333, 0.1869], ["N", 0.5, 0.0, 0.1869], ["N", 0.6667, 0.3333, 0.1869], ["N", 0.8333, 0.6667, 0.1869], ["N", 0.8333, 0.1667, 0.1869], ["Ga", 0.0, 0.5, 0.2303], ["Ga", 0.1667, 0.8333, 0.2303], ["Ga", 0.0, 0.0, 0.2303], ["Ga", 0.1667, 0.3333, 0.2303], ["Ga", 0.3333, 0.6667, 0.2303], ["Ga", 0.3333, 0.1667, 0.2303], ["Ga", 0.5, 0.5, 0.2303], ["Ga", 0.6667, 0.8333, 0.2303], ["Ga", 0.5, 0.0, 0.2303], ["Ga", 0.6667, 0.3333, 0.2303], ["Ga", 0.8333, 0.6667, 0.2303], ["Ga", 0.8333, 0.1667, 0.2303], ["N", 0.1667, 0.6667, 0.2445], ["N", 0.3333, 1.0, 0.2445], ["N", 0.1667, 0.1667, 0.2445], ["N", 0.3333, 0.5, 0.2445], ["N", 0.5, 0.8333, 0.2445], ["N", 0.5, 0.3333, 0.2445], ["N", 0.6667, 0.6667, 0.2445], ["N", 0.8333, 1.0, 0.2445], ["N", 0.6667, 0.1667, 0.2445], ["N", 0.8333, 0.5, 0.2445], ["N", 0.0, 0.8333, 0.2445], ["N", 1.0, 0.3333, 0.2445], ["H", 0.3333, 1.0, 0.2671], ["H", 0.1667, 0.1667, 0.2671], ["H", 0.3333, 0.5, 0.2671], ["H", 0.5, 0.8333, 0.2671], ["H", 0.6667, 0.6667, 0.2671], ["H", 0.6667, 0.1667, 0.2671], ["H", 0.8333, 0.5, 0.2671], ["H", 0.0, 0.8333, 0.2671], ["H", 1.0, 0.3333, 0.2671], ["O", 0.8802, 0.9692, 0.8956], ["Zr", 0.0623, 0.3971, 0.9269], ["O", 0.501, 0.7846, 0.8027], ["O", 0.3119, 0.1628, 0.6604], ["O", 0.137, 0.2955, 0.6616], ["O", 0.059, 0.7576, 0.784], ["O", 0.8413, 0.2092, 0.7913], ["O", 0.6733, 0.8309, 0.9572], ["O", 0.9763, 0.2096, 0.8458], ["O", 0.1499, 0.174, 0.8039], ["O", 0.6593, 0.322, 0.6646], ["O", 0.6181, 0.6968, 0.8952], ["Zr", 0.842, 0.009, 0.9371], ["Zr", 0.6852, 0.1794, 0.9321], ["Zr", 0.2692, 0.6633, 0.8747], ["O", 0.3442, 0.2001, 0.9592], ["O", 0.1201, 0.0065, 0.7595], ["O", 0.8679, 0.6692, 0.8976], ["Zn", 0.4761, 0.1354, 0.7521], ["Zr", 0.1533, 0.8536, 0.7434], ["O", 0.9975, 0.8255, 0.71], ["Zr", 0.1901, 0.5398, 0.7415], ["O", 0.8184, 0.4969, 0.7136], ["Zr", 0.4691, 0.8542, 0.7609], ["O", 0.5109, 0.0082, 0.9579], ["O", 0.1983, 0.8272, 0.9571], ["Zr", 0.3414, 0.2107, 0.8185], ["Zr", 0.534, 0.1699, 0.8694], ["Zn", 0.3122, 0.3428, 0.6819], ["O", 0.126, 0.6692, 0.7228], ["Zr", 0.9867, 0.2058, 0.6948], ["O", 0.1528, 0.1603, 0.7092], ["Zr", 0.7959, 0.0865, 0.8683], ["O", 0.8798, 0.5179, 0.8315], ["O", 0.4078, 0.6356, 0.8526], ["O", 0.3319, 0.1426, 0.8629], ["O", 0.3423, 0.9341, 0.7619], ["O", 0.3778, 0.7491, 0.9112], ["O", 0.6564, 0.1149, 0.844], ["Zr", 0.8018, 0.0715, 0.7541], ["O", 0.2346, 0.9958, 0.8163], ["O", 0.9746, 0.9755, 0.6625], ["O", 0.266, 0.6695, 0.7822], ["O", 0.4111, 0.4534, 0.9124], ["Zn", 0.5078, 0.7803, 0.6915], ["O", 0.9983, 0.5334, 0.8996], ["O", 0.8275, 0.6612, 0.6648], ["O", 0.5025, 0.0158, 0.6608], ["O", 0.0164, 0.4622, 0.7711], ["O", 0.6672, 0.861, 0.7593], ["Zr", 0.0722, 0.6074, 0.8059], ["Zn", 0.51, 0.5684, 0.7426], ["O", 0.9175, 0.2134, 0.9113], ["Zr", 0.6995, 0.8144, 0.8013], ["O", 0.8583, 0.0031, 0.7143], ["O", 0.4076, 0.6713, 0.733], ["Zr", 0.0131, 0.6836, 0.9325], ["Zr", 0.2065, 0.9249, 0.8595], ["O", 0.1787, 0.7297, 0.8436], ["O", 0.1445, 0.8263, 0.6609], ["O", 0.8829, 0.9896, 0.792], ["Zr", 0.8166, 0.4906, 0.8756], ["Zr", 0.2269, 0.2307, 0.7513], ["O", 0.2547, 0.4207, 0.773], ["Zr", 0.9793, 0.6325, 0.6878], ["O", 0.5394, 0.5159, 0.9609], ["Zr", 0.1591, 0.0116, 0.6829], ["O", 0.0104, 0.5133, 0.9568], ["Zr", 0.3631, 0.5751, 0.8074], ["Zn", 0.3294, 0.8668, 0.679], ["O", 0.39, 0.2272, 0.7745], ["Zr", 0.6463, 0.145, 0.6906], ["Zr", 0.0365, 0.2799, 0.7985], ["O", 0.0007, 0.5101, 0.6614], ["O", 0.6652, 0.8159, 0.6653], ["Zr", 0.6155, 0.4325, 0.6972], ["O", 0.7405, 0.896, 0.8449], ["O", 0.723, 0.3937, 0.7777], ["O", 0.6574, 0.3291, 0.957], ["O", 0.8237, 0.1685, 0.6648], ["O", 0.5541, 0.9522, 0.7153], ["O", 0.3973, 0.9512, 0.875], ["O", 0.7411, 0.2864, 0.8894], ["Zr", 0.8103, 0.8175, 0.6937], ["O", 0.5875, 0.3902, 0.8889], ["O", 0.3453, 0.707, 0.6659], ["Zr", 0.49, 0.3373, 0.935], ["O", 0.1205, 0.3934, 0.713], ["O", 0.0227, 0.2013, 0.7558], ["O", 0.3655, 0.6514, 0.9622], ["O", 0.1463, 0.3455, 0.9582], ["O", 0.8792, 0.6844, 0.9595], ["O", 0.4096, 0.3812, 0.723], ["Zr", 0.5042, 0.6562, 0.9362], ["Zr", 0.7022, 0.5134, 0.806], ["O", 0.8085, 0.1523, 0.9622], ["O", 0.6689, 0.6397, 0.7156], ["O", 0.1498, 0.4742, 0.8241], ["O", 0.6921, 0.5906, 0.85], ["O", 0.8218, 0.2229, 0.7222], ["O", 0.2831, 0.9705, 0.709], ["O", 0.57, 0.2428, 0.7174], ["O", 0.1646, 0.8376, 0.9023], ["O", 0.4856, 0.1435, 0.9151], ["O", 0.9863, 0.0098, 0.96], ["Zn", 0.1603, 0.3436, 0.8579], ["O", 0.8252, 0.7279, 0.7996], ["Zr", 0.8158, 0.7959, 0.8723], ["Zr", 0.5014, 0.5118, 0.8727], ["Zr", 0.0295, 0.9297, 0.8004], ["O", 0.5489, 0.5728, 0.7912], ["O", 0.1914, 0.4648, 0.8905], ["O", 0.3475, 0.389, 0.8391], ["Zr", 0.3634, 0.9202, 0.9243], ["Zn", 0.8372, 0.3865, 0.7457], ["O", 0.0027, 0.8784, 0.8481], ["Zn", 0.6717, 0.2048, 0.8039], ["O", 0.6628, 0.0186, 0.9069], ["O", 0.499, 0.4677, 0.6648], ["O", 0.5638, 0.2987, 0.8285], ["O", 0.6072, 0.0686, 0.7696]]}, "definitions": "The barrier for holes is the channel's valence edge less the insulator's, and that for electrons is the insulator's conduction edge less the channel's. By our own rule, the glass's valence edge passes over one filled level for every 20 anions, which in oxides usually puts it 0.2 to 0.7 eV under the highest, and with nitrogen can put it further. Its conduction edge passes over up to as many empty levels that are spread over fewer than ten atoms.", "run_times": ["r²SCAN and HSE06 on the channel's crystal (4 atoms): 11 s on 16 vCPUs (Intel Xeon).", "melt, quench and vibrations of the glass with PET-MAD, 6 runs (98 atoms): 1,277 to 1,939 s each on 4 vCPUs (AMD EPYC).", "r²SCAN relaxation of the glass in the DFT code, 6 runs (98 atoms): 162 to 649 s each on 16 vCPUs (Intel Xeon).", "levels of the glass in the DFT code, once with HSE06 and twice with dielectric-dependent PBE0, 6 runs (98 atoms): 333 to 477 s each on 16 vCPUs (Intel Xeon).", "melt and quench of the insulator on the channel with PET-MAD, 10 runs (289 atoms): 684 to 1,888 s each on 16 vCPUs (AMD EPYC, Intel Xeon).", "r²SCAN relaxation of the stack in the DFT code, 10 runs (379 atoms): 549 to 1,108 s each on 16 vCPUs (Intel Xeon)."]}